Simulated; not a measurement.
{"formula": "CaCu2O3", "space_group": "Pmmn", "property": "altermagnetism and spin splitting", "method": {"name": "r²SCAN", "program": "our DFT code", "known_error": "Its classing of a given order agreed with a second analysis for all 137 antiferromagnets in our tests, so it is as sure as the calculated order and structure."}, "notes": ["In the calculated order, spins are opposed in half of the Cu–Cu pairs at 2.80 Å and in all at 3.39 Å. The real crystal's pattern can be another.", "The remaining notes are on the crystal's structure and ground state.", "r²SCAN can choose the wrong magnetic order, or give one to a crystal that really has none."], "caution": "The crystal's structure or ground state is in some doubt; see the notes after the results.", "structure": {"origin_choice": 2, "cell": {"a": 4.046, "b": 10.243, "c": 3.524}, "sites": [["Ca", "2a", 0.25, 0.25, 0.1167], ["Cu", "4e", 0.25, 0.5846, 0.3767], ["O", "2b", 0.25, 0.75, 0.1516], ["O", "4e", 0.25, 0.0844, 0.5912]], "relaxed_in": "r²SCAN", "starting_structure": "a calculated one from the Materials Project"}, "values": {"is_altermagnet": false, "largest_spin_moment_within_a_sphere_μB": 0.51}, "measured": ["Measured: ordered moment 0.2 μB (for Cu).", "Measured: ordered moment 0.2 μB (orthorhombic pseudo-ladder, single crystal, for Cu, neutron diffraction)."], "ground_state": {"method": "r²SCAN", "program": "our DFT code", "energy_above_hull_meV_per_atom": 36, "magnetic_order": "antiferromagnetic"}, "notes_on_the_results": {"notes": ["It isn't an altermagnet, since a translation takes one spin's atoms to the other's, which makes the two spins' bands the same at every k-point. None of the orders that were searched is one.", "The remaining notes are on the crystal's structure and ground state.", "An estimate puts this formula's other structure higher. It rests on a stored DFT result in VASP's r²SCAN, shifted by a fit to the scale of our DFT code's r²SCAN. Only the shift depends on a structure that a learned potential relaxed.", "Without a U, the gap in r²SCAN of a compound with moments on an open d shell can be several times too narrow."]}}